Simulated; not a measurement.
{"material": "amorphous Sc₀.₇Mg₀.₃O₀.₈₂N₀.₃₅ on monolayer WS₂", "family": "amorphous insulators on monolayer channels", "design": {"channel": "WS2", "host": "Sc", "guest": "Mg", "share": 0.3, "nitrogen": 0.3}, "what": "one periodic stack of amorphous Sc₀.₇Mg₀.₃O₀.₈₂N₀.₃₅ and monolayer WS₂, with two interfaces", "formula": "Mg18Sc42W12H8N22O52S24", "method": "A stack is periodic, with one perfect trigonal prismatic sheet of 12 formula units between the two faces of a film of the insulator. The film was melted and quenched alone by the learned potential PET-MAD, with every mass set to 25 u, and four hydrogens on each face, which extra anions balance (two H₂O in an oxide). Restraints kept it within 21 Å, the anions apart, and each hydrogen on an anion near its face. That potential, with D3's dispersion, laid the sheet on the film and set the stack's height. Then r²SCAN+rVV10 relaxed its atoms for up to about eight steps at Γ, and r²SCAN at one other k-point lined up the sheet and the film's middle by the potentials at their atoms. The insulator's edges are medians over 6 cells of the glass alone, which PET-MAD quenched and r²SCAN relaxed. They are from PBE0 with 1/ε∞ of exact exchange, in one snapshot of PET-MAD's zero-point and 300 K vibrations. The sheet is cut from the 2H crystal, as r²SCAN+rVV10 relaxes that. Its edges are the free sheet's in HSE06, each moved as spin–orbit coupling moves r²SCAN's. The code is our DFT code, but for the crystal, the spin–orbit shifts and the glass's ε∞, which are VASP's.", "check_against_measurements": {"summary": "This method failed its check, against 20 barriers for holes by photoemission on MoS₂ and WS₂ of one or more layers. A change of insulator was 1.31 eV off (root mean square), where 0.5 was allowed and predicting no change gives 1.28. The values were 1.0 eV off, and the worst, one each of TiO₂ and ZnO, 2.5 eV. Three changes of channel on silica were 0.95 eV off, against 0.57. Six conduction edges by internal photoemission were from 0.4 eV too low to 1.4 eV too high. These figures are from before hydrogen was tethered to the anions in the melt. The channel's gap, which the barrier for electrons subtracts, is unchecked, as are the density, the permittivity and the bonds.", "properties": {}}, "caveats": ["The barriers rest on the dipoles of the film's faces, which the potential and the assumed amount of hydrogen set, and the standard errors leave that out. The potential feels no long-range field, and nothing keeps a film unpolarised. So a stack's barriers are for the film's middle, between faces whose own can differ by 2 eV. An insulator that is grown on a sheet may meet it quite differently, and its screening of the sheet's gap isn't included.", "A stack has a gap if r²SCAN gives it over 0.3 eV at its one k-point. The others are averaged in, and the mean is unsound if they are the majority.", "By our own rule, a cell is partly crystallised if its cations' strongest Bragg peak is over half a perfect crystal's. Glassy ones have 0.15 to 0.4 of it, and some lie between.", "The hybrid's gaps of these glasses can miss those of real films by about 2 eV either way. Silica's is 9.9 eV against a measured 8.9 (Afanas'ev and Stesmans, 2000).", "The quick quench leaves defects in some films, such as molecules of water, or silicon with under four anions."], "this_stack": {"electron_barrier_ev": 2.7, "hole_barrier_ev": -0.6, "r2scan_gap_at_one_k_point_ev": 0.943}, "mean_of_all_stacks": {"electron_barrier_ev": 2.375, "hole_barrier_ev": -0.275, "percent_with_a_gap": 100.0}, "partly_crystallised": false, "strongest_bragg_peak_of_the_cations": 0.336, "closest_pair_across_without_hydrogen": {"atoms": "S–Mg", "angstrom": 2.7}, "hydrogens_on_no_anion": 0, "oxygens_with_two_or_more_hydrogens": 0, "quench_ps": 14.4, "structure_from_learned_potential": {"lattice_angstrom": [[10.97, 0.0, 0.0], [-5.485, 9.5, 0.0], [0.0, 0.0, 23.516]], "sites_fractional": [["W", 0.1059, 0.6218, 0.0657], ["S", 0.7734, 0.2899, 0.9981], ["S", 0.7707, 0.2885, 0.1316], ["W", 0.2707, 0.9536, 0.0651], ["S", 0.9384, 0.621, 0.9987], ["S", 0.9386, 0.62, 0.131], ["W", 0.1025, 0.1194, 0.0661], ["S", 0.7706, 0.7875, 0.9993], ["S", 0.7722, 0.7902, 0.1301], ["W", 0.2716, 0.4562, 0.0668], ["S", 0.9383, 0.1222, 0.999], ["S", 0.9374, 0.1219, 0.1328], ["W", 0.4384, 0.7888, 0.0662], ["S", 0.1072, 0.4562, 0.0003], ["S", 0.1041, 0.4553, 0.1329], ["W", 0.4354, 0.2856, 0.0651], ["S", 0.1042, 0.9544, 0.9987], ["S", 0.1045, 0.9537, 0.1321], ["W", 0.6024, 0.6212, 0.0662], ["S", 0.2678, 0.2878, 0.0005], ["S", 0.2699, 0.2872, 0.1318], ["W", 0.7717, 0.9573, 0.0651], ["S", 0.4379, 0.6222, 0.0003], ["S", 0.4387, 0.6226, 0.1335], ["W", 0.6054, 0.1225, 0.0645], ["S", 0.2725, 0.7875, 0.9988], ["S", 0.2717, 0.7888, 0.1324], ["W", 0.7708, 0.4541, 0.065], ["S", 0.4379, 0.1205, 0.9985], ["S", 0.4368, 0.1202, 0.1309], ["W", 0.9394, 0.7877, 0.0654], ["S", 0.6014, 0.456, 0.9995], ["S", 0.6008, 0.4509, 0.1307], ["W", 0.9384, 0.2885, 0.0658], ["S", 0.6045, 0.9543, 0.9985], ["S", 0.605, 0.9576, 0.1313], ["N", 0.0667, 0.7051, 0.6996], ["Sc", 0.3825, 0.5834, 0.8313], ["Sc", 0.7194, 0.1797, 0.2896], ["Sc", 0.0645, 0.4228, 0.791], ["O", 0.7267, 0.4991, 0.3341], ["Sc", 0.4094, 0.01, 0.3912], ["O", 0.5395, 0.0624, 0.5816], ["Sc", 0.936, 0.0348, 0.3179], ["O", 0.4475, 0.6942, 0.7492], ["O", 0.9408, 0.0372, 0.4052], ["Sc", 0.1222, 0.2386, 0.7109], ["Sc", 0.4988, 0.9458, 0.5096], ["O", 0.8806, 0.3857, 0.2765], ["Sc", 0.8645, 0.1197, 0.8364], ["O", 0.0415, 0.6136, 0.3528], ["Mg", 0.3492, 0.0505, 0.5959], ["Mg", 0.2201, 0.1495, 0.3874], ["Mg", 0.4739, 0.4003, 0.8923], ["N", 0.5638, 0.24, 0.2598], ["O", 0.2164, 0.3551, 0.79], ["Sc", 0.2225, 0.3749, 0.4504], ["N", 0.0067, 0.0427, 0.8534], ["Sc", 0.8384, 0.1598, 0.4154], ["Mg", 0.6084, 0.3116, 0.3736], ["Sc", 0.8782, 0.5429, 0.4127], ["N", 0.3973, 0.9605, 0.7843], ["O", 0.5113, 0.4986, 0.8127], ["O", 0.9777, 0.9854, 0.7137], ["Sc", 0.8401, 0.6119, 0.6772], ["N", 0.564, 0.2823, 0.7673], ["Sc", 0.5171, 0.4282, 0.4839], ["O", 0.9845, 0.6105, 0.4871], ["N", 0.1949, 0.9373, 0.4155], ["O", 0.3294, 0.4587, 0.8969], ["N", 0.9939, 0.3163, 0.8732], ["Sc", 0.453, 0.6944, 0.4387], ["O", 0.6804, 0.8676, 0.6538], ["Sc", 0.0297, 0.4042, 0.335], ["O", 0.6562, 0.1559, 0.3713], ["O", 0.2956, 0.9371, 0.6649], ["O", 0.8521, 0.9252, 0.5393], ["O", 0.4652, 0.2223, 0.6455], ["O", 0.466, 0.107, 0.4753], ["N", 0.6507, 0.8174, 0.4013], ["N", 0.6852, 0.413, 0.4504], ["Sc", 0.6626, 0.2504, 0.5002], ["Sc", 0.3207, 0.6025, 0.563], ["O", 0.197, 0.5211, 0.2819], ["O", 0.3405, 0.7187, 0.6515], ["O", 0.1944, 0.6256, 0.8038], ["Sc", 0.1236, 0.919, 0.7132], ["O", 0.8098, 0.4065, 0.6786], ["N", 0.6486, 0.0996, 0.6895], ["Sc", 0.805, 0.5521, 0.5387], ["Mg", 0.3176, 0.5486, 0.6942], ["O", 0.0741, 0.8561, 0.7956], ["Mg", 0.3867, 0.3315, 0.7631], ["O", 0.9208, 0.2119, 0.7573], ["O", 0.3675, 0.6663, 0.3601], ["Sc", 0.9058, 0.5771, 0.2735], ["O", 0.1323, 0.0556, 0.3128], ["O", 0.9, 0.1942, 0.33], ["Mg", 0.3468, 0.1523, 0.2823], ["O", 0.9415, 0.7158, 0.5958], ["O", 0.5989, 0.3701, 0.5579], ["O", 0.8778, 0.4531, 0.8014], ["O", 0.6472, 0.3767, 0.8792], ["Sc", 0.6609, 0.2518, 0.6248], ["Sc", 0.236, 0.7153, 0.3079], ["O", 0.3596, 0.3408, 0.2627], ["O", 0.1157, 0.4338, 0.7053], ["O", 0.7408, 0.9256, 0.7753], ["N", 0.0995, 0.7728, 0.2692], ["N", 0.1179, 0.5383, 0.5868], ["O", 0.8756, 0.7321, 0.4094], ["O", 0.2602, 0.8687, 0.545], ["N", 0.5132, 0.7853, 0.5514], ["Sc", 0.7321, 0.7648, 0.2443], ["O", 0.9352, 0.3748, 0.4186], ["Mg", 0.5656, 0.9264, 0.8041], ["N", 0.3346, 0.1911, 0.8734], ["Sc", 0.557, 0.8276, 0.3264], ["Sc", 0.9792, 0.3874, 0.639], ["N", 0.8292, 0.3343, 0.5618], ["N", 0.7232, 0.9626, 0.2662], ["N", 0.648, 0.5992, 0.6447], ["N", 0.689, 0.141, 0.8362], ["Sc", 0.2924, 0.7707, 0.7421], ["Sc", 0.6833, 0.4798, 0.803], ["O", 0.8667, 0.8238, 0.3073], ["N", 0.0479, 0.2639, 0.5053], ["Sc", 0.5225, 0.9046, 0.6355], ["Sc", 0.7435, 0.2587, 0.7523], ["Sc", 0.1567, 0.2451, 0.5695], ["Sc", 0.5906, 0.4512, 0.2631], ["Mg", 0.8623, 0.1263, 0.5485], ["Sc", 0.3454, 0.4939, 0.3214], ["O", 0.3304, 0.3778, 0.6836], ["Mg", 0.2678, 0.0603, 0.4885], ["Mg", 0.9987, 0.6562, 0.7824], ["O", 0.7638, 0.5984, 0.2266], ["Sc", 0.1547, 0.7297, 0.6185], ["O", 0.4093, 0.192, 0.3608], ["O", 0.4454, 0.5076, 0.4243], ["Mg", 0.1925, 0.0397, 0.8244], ["O", 0.2535, 0.1265, 0.7434], ["Mg", 0.1865, 0.7713, 0.4689], ["Sc", 0.6749, 0.753, 0.5801], ["Sc", 0.4362, 0.1031, 0.7189], ["O", 0.4169, 0.9058, 0.3175], ["O", 0.6861, 0.6375, 0.5126], ["N", 0.9922, 0.1933, 0.6332], ["Sc", 0.8924, 0.8729, 0.7892], ["Sc", 0.0518, 0.8485, 0.3499], ["Sc", 0.4837, 0.4102, 0.6238], ["Sc", 0.8157, 0.044, 0.6958], ["O", 0.1806, 0.3365, 0.3681], ["Mg", 0.1753, 0.2717, 0.8701], ["Mg", 0.809, 0.3387, 0.8769], ["Mg", 0.7001, 0.6665, 0.3603], ["Mg", 0.0055, 0.9074, 0.57], ["O", 0.2458, 0.5653, 0.4809], ["Mg", 0.6354, 0.712, 0.7188], ["O", 0.5128, 0.7802, 0.8645], ["O", 0.7153, 0.0884, 0.4868], ["Sc", 0.8182, 0.8581, 0.4514], ["N", 0.7982, 0.6691, 0.7577], ["O", 0.3896, 0.843, 0.4415], ["O", 0.2993, 0.2466, 0.4659], ["Sc", 0.0165, 0.4394, 0.51], ["Sc", 0.5111, 0.1614, 0.8423], ["O", 0.1895, 0.0739, 0.5666], ["N", 0.5617, 0.6331, 0.2908], ["O", 0.3582, 0.434, 0.5615], ["H", 0.7131, 0.9839, 0.2245], ["H", 0.5815, 0.236, 0.2172], ["H", 0.3149, 0.3398, 0.227], ["H", 0.1164, 0.8346, 0.2344], ["H", 0.0466, 0.3753, 0.9078], ["H", 0.3042, 0.1462, 0.9127], ["H", 0.9975, 0.0023, 0.8936], ["H", 0.5092, 0.8001, 0.904]]}, "structure_after_r2scan": {"lattice_angstrom": [[10.97, 0.0, 0.0], [-5.485, 9.5, 0.0], [0.0, 0.0, 23.516]], "sites_fractional": [["W", 0.0724, 0.6071, 0.0654], ["S", 0.7397, 0.2741, 0.9988], ["S", 0.7394, 0.2744, 0.1324], ["W", 0.2376, 0.9392, 0.066], ["S", 0.9051, 0.6062, 0.9981], ["S", 0.9069, 0.6059, 0.1316], ["W", 0.0691, 0.1049, 0.0657], ["S", 0.7371, 0.7731, 0.9989], ["S", 0.7381, 0.7751, 0.1305], ["W", 0.2386, 0.4413, 0.0661], ["S", 0.9043, 0.1071, 0.9982], ["S", 0.9043, 0.1071, 0.1327], ["W", 0.4047, 0.7734, 0.0665], ["S", 0.0731, 0.4411, 0.9994], ["S", 0.0715, 0.4407, 0.133], ["W", 0.4021, 0.2712, 0.0655], ["S", 0.0713, 0.9393, 0.9988], ["S", 0.0702, 0.9388, 0.1327], ["W", 0.5683, 0.6064, 0.0659], ["S", 0.2347, 0.2725, 0.9994], ["S", 0.2358, 0.2719, 0.1321], ["W", 0.738, 0.9421, 0.0652], ["S", 0.4034, 0.6077, 0.9992], ["S", 0.4039, 0.6069, 0.1338], ["W", 0.5717, 0.1074, 0.0658], ["S", 0.2393, 0.7739, 0.9988], ["S", 0.2376, 0.7729, 0.133], ["W", 0.7387, 0.4405, 0.0654], ["S", 0.4048, 0.1051, 0.9995], ["S", 0.4035, 0.1058, 0.1326], ["W", 0.9052, 0.7721, 0.0654], ["S", 0.5693, 0.4403, 0.9998], ["S", 0.5688, 0.4378, 0.1317], ["W", 0.9059, 0.2738, 0.0657], ["S", 0.5703, 0.9402, 0.9989], ["S", 0.5716, 0.9415, 0.1326], ["N", 0.0867, 0.7088, 0.6996], ["Sc", 0.3945, 0.5813, 0.8301], ["Sc", 0.7128, 0.1788, 0.2966], ["Sc", 0.0791, 0.4252, 0.7873], ["O", 0.7235, 0.5039, 0.3328], ["Sc", 0.4178, 0.0223, 0.3907], ["O", 0.5565, 0.0702, 0.5801], ["Sc", 0.9309, 0.0315, 0.3218], ["O", 0.4617, 0.6966, 0.7494], ["O", 0.9666, 0.034, 0.4082], ["Sc", 0.1417, 0.2485, 0.7049], ["Sc", 0.5144, 0.9569, 0.5073], ["O", 0.8756, 0.3838, 0.2784], ["Sc", 0.8796, 0.1215, 0.8312], ["O", 0.0382, 0.6123, 0.3521], ["Mg", 0.3643, 0.0561, 0.595], ["Mg", 0.2036, 0.1397, 0.3927], ["Mg", 0.4854, 0.3969, 0.8903], ["N", 0.554, 0.2392, 0.2617], ["O", 0.2323, 0.3632, 0.7906], ["Sc", 0.2384, 0.3906, 0.4498], ["N", 0.0186, 0.0438, 0.8497], ["Sc", 0.8968, 0.1784, 0.4288], ["Mg", 0.6006, 0.3218, 0.3738], ["Sc", 0.8831, 0.5472, 0.4149], ["N", 0.4105, 0.9636, 0.7826], ["O", 0.5225, 0.4972, 0.8138], ["O", 0.9824, 0.9559, 0.6964], ["Sc", 0.8573, 0.6201, 0.6775], ["N", 0.5782, 0.2844, 0.7675], ["Sc", 0.5275, 0.4327, 0.4867], ["O", 0.992, 0.6194, 0.4889], ["N", 0.1998, 0.9365, 0.4159], ["O", 0.3423, 0.4577, 0.899], ["N", 0.0063, 0.3172, 0.8719], ["Sc", 0.4667, 0.704, 0.4431], ["O", 0.6845, 0.8717, 0.652], ["Sc", 0.0243, 0.4044, 0.3365], ["O", 0.6383, 0.1648, 0.372], ["O", 0.322, 0.9384, 0.6636], ["O", 0.8593, 0.9347, 0.5444], ["O", 0.478, 0.2276, 0.6444], ["O", 0.4742, 0.1173, 0.4773], ["N", 0.662, 0.8202, 0.4032], ["N", 0.6883, 0.4211, 0.4493], ["Sc", 0.68, 0.258, 0.4938], ["Sc", 0.33, 0.6097, 0.564], ["O", 0.1957, 0.5236, 0.2835], ["O", 0.3552, 0.7172, 0.6486], ["O", 0.2047, 0.6274, 0.8025], ["Sc", 0.1465, 0.921, 0.7112], ["O", 0.8251, 0.4125, 0.6774], ["N", 0.6617, 0.1061, 0.6878], ["Sc", 0.8197, 0.5693, 0.5421], ["Mg", 0.3355, 0.5542, 0.6928], ["O", 0.0883, 0.86, 0.7931], ["Mg", 0.4006, 0.3339, 0.7622], ["O", 0.9355, 0.2149, 0.7527], ["O", 0.3694, 0.6675, 0.3631], ["Sc", 0.9006, 0.5775, 0.2759], ["O", 0.128, 0.0564, 0.3132], ["O", 0.8949, 0.191, 0.3387], ["Mg", 0.338, 0.1586, 0.2863], ["O", 0.9579, 0.7311, 0.599], ["O", 0.6165, 0.3815, 0.5582], ["O", 0.8915, 0.4548, 0.8002], ["O", 0.6637, 0.3803, 0.8813], ["Sc", 0.6753, 0.2614, 0.6208], ["Sc", 0.2369, 0.7181, 0.3106], ["O", 0.3552, 0.3458, 0.2626], ["O", 0.1332, 0.4367, 0.7025], ["O", 0.7601, 0.9321, 0.7702], ["N", 0.0974, 0.7719, 0.2694], ["N", 0.1252, 0.5467, 0.5859], ["O", 0.8805, 0.7336, 0.4094], ["O", 0.2814, 0.8754, 0.5436], ["N", 0.5212, 0.7863, 0.5442], ["Sc", 0.7306, 0.7679, 0.2463], ["O", 0.9382, 0.3837, 0.422], ["Mg", 0.5795, 0.9249, 0.8009], ["N", 0.3469, 0.1894, 0.873], ["Sc", 0.5567, 0.8304, 0.3308], ["Sc", 0.9922, 0.3927, 0.6366], ["N", 0.8418, 0.335, 0.5606], ["N", 0.7227, 0.964, 0.2689], ["N", 0.6654, 0.6069, 0.6426], ["N", 0.7019, 0.1388, 0.835], ["Sc", 0.3053, 0.772, 0.7395], ["Sc", 0.6977, 0.4824, 0.8042], ["O", 0.8648, 0.8214, 0.3079], ["N", 0.0497, 0.2661, 0.499], ["Sc", 0.5285, 0.9122, 0.6341], ["Sc", 0.7606, 0.2679, 0.7486], ["Sc", 0.1757, 0.2433, 0.5584], ["Sc", 0.5859, 0.4541, 0.2639], ["Mg", 0.8717, 0.1369, 0.5511], ["Sc", 0.3434, 0.4971, 0.3227], ["O", 0.3508, 0.386, 0.6848], ["Mg", 0.2677, 0.0508, 0.4919], ["Mg", 0.0184, 0.6592, 0.7827], ["O", 0.7566, 0.5971, 0.2246], ["Sc", 0.1622, 0.7384, 0.6143], ["O", 0.3996, 0.2038, 0.3645], ["O", 0.4514, 0.5107, 0.4274], ["Mg", 0.205, 0.0443, 0.8214], ["O", 0.263, 0.1303, 0.7414], ["Mg", 0.2009, 0.7728, 0.4686], ["Sc", 0.6818, 0.7604, 0.5782], ["Sc", 0.4554, 0.1084, 0.7164], ["O", 0.4179, 0.9077, 0.3179], ["O", 0.7022, 0.6499, 0.5111], ["N", 0.0097, 0.1934, 0.6297], ["Sc", 0.908, 0.8733, 0.7816], ["Sc", 0.0521, 0.85, 0.352], ["Sc", 0.4986, 0.417, 0.6231], ["Sc", 0.8253, 0.0491, 0.6918], ["O", 0.1761, 0.3407, 0.3709], ["Mg", 0.1844, 0.2723, 0.8692], ["Mg", 0.821, 0.3365, 0.8735], ["Mg", 0.7037, 0.6702, 0.3621], ["Mg", 0.9966, 0.9409, 0.6012], ["O", 0.2516, 0.5745, 0.4812], ["Mg", 0.6488, 0.7184, 0.7157], ["O", 0.5259, 0.7801, 0.8624], ["O", 0.733, 0.0955, 0.4843], ["Sc", 0.8262, 0.8548, 0.4563], ["N", 0.8087, 0.669, 0.7582], ["O", 0.4057, 0.8548, 0.4389], ["O", 0.2902, 0.2435, 0.4758], ["Sc", 0.0266, 0.4508, 0.5091], ["Sc", 0.5217, 0.1542, 0.8392], ["O", 0.1928, 0.0683, 0.5728], ["N", 0.5595, 0.6354, 0.2917], ["O", 0.368, 0.4407, 0.5625], ["H", 0.7014, 0.9831, 0.2284], ["H", 0.5799, 0.2406, 0.2195], ["H", 0.2997, 0.3453, 0.2306], ["H", 0.116, 0.8439, 0.2383], ["H", 0.0733, 0.3974, 0.8978], ["H", 0.3118, 0.1414, 0.9116], ["H", 0.0123, 0.9937, 0.8874], ["H", 0.5251, 0.8042, 0.9016]]}, "definitions": "The barrier for holes is the channel's valence edge less the insulator's, and that for electrons is the insulator's conduction edge less the channel's. By our own rule, the glass's valence edge passes over one filled level for every 20 anions, which in oxides usually puts it 0.2 to 0.7 eV under the highest, and with nitrogen can put it further. Its conduction edge passes over up to as many empty levels that are spread over fewer than ten atoms.", "run_times": ["r²SCAN and HSE06 on the channel in our DFT code, 2 runs (3 to 12 atoms): 22 to 28 s each on 16 vCPUs (AMD EPYC, Intel Xeon).", "melt, quench and vibrations of the glass with PET-MAD, 6 runs (115 atoms): 1,819 to 2,523 s each on 4 vCPUs (AMD EPYC).", "r²SCAN relaxation of the glass in our DFT code, 6 runs (115 atoms): 99 to 1,086 s each on 16 vCPUs (AMD EPYC, Intel Xeon).", "levels of the glass in our DFT code, once with HSE06 and twice with dielectric-dependent PBE0, 6 runs (115 atoms): 257 to 547 s each on 16 vCPUs (AMD EPYC).", "melt and quench of the film with PET-MAD, 16 runs (142 atoms): 1,561 to 2,789 s each on 4 vCPUs (AMD EPYC).", "relaxation of the sheet on the film with PET-MAD and D3, 16 runs (178 atoms): 333 to 704 s each on 4 vCPUs (AMD EPYC).", "r²SCAN+rVV10 relaxation of the stack in our DFT code, 16 runs (178 atoms): 73 to 138 s each on 16 vCPUs (AMD EPYC, Intel Xeon)."]}